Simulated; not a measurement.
{"what": "Modifying a surface, as before an etch: added S, on bare Al(100)", "coverage": "8 S atoms in the cell, which is 6.3 per nm², or 1/2 for each (1×1) cell of the unreconstructed face", "series": "The coverage changes, through 1, 4, 8, 12, 16 and 24 in the cell.", "method": "Plane-wave PAW DFT in our DFT code, with a smooth cutoff centred on 570 eV, a Γ-centred 3×3 mesh, a dipole correction, and Gaussian smearing of 0.2 eV, extrapolated to zero. Slabs and gases were relaxed in r²SCAN+rVV10. RPBE and rev-vdW-DF2 are single points on the r²SCAN+rVV10 structures and lattice, and of those only rev-vdW-DF2 has dispersion. The cell keeps the untreated lattice, so a modified layer can be strained. Energies have no zero-point, thermal or spin–orbit terms, and none is a barrier. Each slab's energy had a search for lower electronic states, spin-polarised ones included. Each gas is the lowest of a few shapes, in each functional's own lowest spin, which needn't be the measured ground state.", "starting_surface": "Al₈₀, over 127.3 Å². The slab was cut from the bulk crystal, with 5 atomic layers. The lowest 2 are held at the bulk's places.", "search": "Basin hopping with short anneals, on the learned potentials PET-MAD-XS and PET-MAD-S (1.6), which have no spin, tried 15,431 structures, with the added atoms on the surface, in its bonds and beneath it. From the lowest, 200 more were tried on another learned potential. The lowest structures at a lower coverage (repeated at other sites) and with other added elements were also tried here, first on a learned potential. The surface's own atoms could move, but none was added or lost. A structure didn't count if a molecule had come off, if two like added atoms had bonded, if one lay among the held atoms, or if it stood over 6 Å above the starting top. DFT calculated 20 of them and relaxed 3, with PET-MAD-S choosing the optimiser's steps. DFT ranked them without spin, apart from the few that had a search for lower states. The lowest in this cell needn't be the real surface's form, nor one that it can reach.", "known_errors": "This kind's check against measurements passed for structures, and missed for energies and levels. In r²SCAN+rVV10, 25 bond lengths of adatoms on metals, Si and Ge were off by a mean 1.3% (0.03 Å), and the commonest site was right in all 30 layers, though for I on Ni(100) the lowest structure was a rebuilt one, and not the measured overlayer. It overbound H, O, Cl and I on metals by a mean 12% of the bond to the free atom (0.41 eV in 14 cases, against a mark of 8%), and by 28% in the four with a halogen. On those 14, rev-vdW-DF2 erred by 12% and RPBE by 5%. They take the lowest calculated coverage, which can be below the measured one. In r²SCAN+rVV10, eight changes of a work function, ionisation energy or electron affinity were off by a mean 38% (0.51 eV, against a mark of 25%), and 11 of 12 measured signs were right. The largest error was 87% (2.6 eV), for O on diamond, where the search found a rebuilt layer that the real surface needn't have. Against nine measured enthalpies of reactions among main-group gases, the bare electronic energies were off by a mean 2% (0.16 eV) in r²SCAN+rVV10, 8% in RPBE, 5% in rev-vdW-DF2 and 2% in HSE06. Against four of tungsten's fluorides, which also lack spin–orbit coupling, r²SCAN+rVV10 overbound by a mean 7% (0.9 eV). Removal energies haven't been checked against measurements, and aren't etch rates. They can jump by several eV between coverages, with how well the hole heals. Of about 1,600 whose remaining atoms another calculation also reached, a fifth were over 10% lower with the rest in its lowest known form. RPBE's removal energies can be far below the others'. In one test each on Si, TiN and HfO₂, relaxing the slabs in RPBE at its own volume raised them by 1, 5 and 19% (up to 0.65 eV), which closed under a fifth of that difference. A second search, twice as hard and from another seed, ended over 0.05 eV a cell above or below the first in 3 of 78 plain overlayers, and in 33 of 76 rebuilt layers. Those 33 differed by a median 3% of the mean reaction energy (0.04 eV), and four by over 10%. On the same structures and one k-point, VASP differed from our DFT code by a mean 0.7% in both 173 reaction energies (0.01 eV) and 100 removal energies (0.03 eV). Lower structures can still have been missed. A rebuilt layer's shift of levels depends on the structure that its search ended in, which all the methods share. In 76 such layers a second search moved it by a mean 22% (0.24 eV) in r²SCAN+rVV10, and by up to 2 eV, with a change of sign. It moved 78 plain overlayers' shifts by a mean 4%, and seven of those by 0.05 to 0.5 eV.", "lowest_structure_in_r²SCAN+rVV10": "Back bonds broken in the cell: 8. Added atoms that lie beneath a neighbour: 0. New bonds among the surface's own atoms: 4 Al–Al.", "reaction_energies_eV (negative is downhill)": [{"reaction": "1/2 S₂(g) → S(surface)", "mean_from_the_starting_surface": {"r²SCAN+rVV10": -2.7, "RPBE": -2.17, "rev-vdW-DF2": -2.63}, "methods_on_its_sign": "they agree", "mean_from_4_to_8_in_the_cell": {"r²SCAN+rVV10": -2.7, "RPBE": -2.14, "rev-vdW-DF2": -2.63}}, {"reaction": "S(g) → S(surface)", "mean_from_the_starting_surface": {"r²SCAN+rVV10": -5.12, "RPBE": -4.51, "rev-vdW-DF2": -5.09}, "methods_on_its_sign": "they agree"}, {"reaction": "H₂S(g) → S(surface) + H₂(g)", "mean_from_the_starting_surface": {"r²SCAN+rVV10": -1.88, "RPBE": -1.41, "rev-vdW-DF2": -1.86}, "methods_on_its_sign": "they agree"}], "taking_off_an_atom": {"about": "The energy to take one atom of the surface into the gas, alone or with ligands from within 5 Å. PET-MAD-S ranked up to 12 unlike atoms that have enough within that reach, mostly with only their own and the nearest others, and DFT relaxed what the easiest of those left behind. That had no further search, so each value is an upper bound on its reaction's energy in this cell. A lone atom was taken from a modified site. Bonds and moves are net changes, since a like atom can drop into the hole. Only these products were tried.", "from_this_surface": [{"leaves_as": "Al(g)", "its_unpaired_electrons_in_r²SCAN+rVV10": 1, "energy_eV": {"r²SCAN+rVV10": 4.47, "RPBE": 3.75, "rev-vdW-DF2": 3.88}, "methods_on_the_sign": "they agree", "bonds_cut": {"Al–Al": 7, "Al–S": 1}, "net_bonds_gained_by_the_rest": {"Al–Al": -1}, "atoms_tried": 2, "largest_move_of_the_rest_Å": 0.75}], "from_the_starting_surface": [{"leaves_as": "Al(g)", "its_unpaired_electrons_in_r²SCAN+rVV10": 1, "energy_eV": {"r²SCAN+rVV10": 4.15, "RPBE": 3.53, "rev-vdW-DF2": 3.69}, "methods_on_the_sign": "they agree", "bonds_cut": {"Al–Al": 8}, "atoms_tried": 1, "largest_move_of_the_rest_Å": 0.09}]}, "the_modified_layer": {"about": "All in r²SCAN+rVV10, as means over each group. For the surface's own atoms, two numbers are the values before and after the modification. Bonds are judged by distance. A back bond joins two of the starting surface's atoms, other than H and terminal groups, and counts as broken once it's 25% longer or another atom has gone into it. ICOHP (more negative for a stronger covalent bond, and not a bond energy) and the bond order ICOBI come from our DFT code's own, still provisional projection, and compare only between bonds of the same elements. Bader's charges are left out where their basins are in doubt. Löwdin's depend on the projection, and show only trends.", "added_atoms": [{"atoms": "8 S, bonded to 3 Al", "height_over_those_Å": 1.38, "Bader_charge_e": -1.6, "Löwdin_charge_e": -0.24, "S–Al": {"length_Å": 2.325, "range_Å": [2.26, 2.38], "ICOHP_eV": -4.65, "ICOBI": 0.66}}], "lowest_and_highest_added_atom_over_the_starting_top_Å": [1.6, 1.6], "mean_distance_to_the_nearest_like_added_atom_Å": {"S": 3.39}, "the_surface's_atoms": [{"atoms": "8 Al, bonded to 1 S of the added atoms", "rise_Å": 0.01, "Bader_charge_e": [0.0, null], "change_of_Löwdin_charge_e": 0.12, "back_bonds_an_atom": {"before": 8.0, "kept": 8.0, "new": {"Al": 1.0}}, "kept_back_bonds": {"to": "Al", "length_Å": [2.839, 2.974], "ICOHP_eV": [-2.06, -1.52], "ICOBI": [0.32, 0.224]}}, {"atoms": "8 Al, bonded to 2 S of the added atoms", "rise_Å": 0.32, "Bader_charge_e": [0.0, 1.04], "change_of_Löwdin_charge_e": 0.27, "back_bonds_an_atom": {"before": 8.0, "kept": 7.0, "broken": 1.0}, "kept_back_bonds": {"to": "Al", "length_Å": [2.837, 2.983], "ICOHP_eV": [-2.14, -1.5], "ICOBI": [0.33, 0.226]}}], "broken_back_bonds_in_the_cell": 8}, "levels_eV": {"work_function_before_and_after": {"r²SCAN+rVV10": [4.42, 4.86], "RPBE": [4.24, 4.67], "rev-vdW-DF2": [4.44, 4.93]}, "its_change": {"r²SCAN+rVV10": 0.44, "RPBE": 0.43, "rev-vdW-DF2": 0.49}}, "other_structures": {"others_that_r²SCAN+rVV10_relaxed_to_within_0.01_to_0.2_eV_a_cell": 0}, "structure": {"about": "Relaxed in r²SCAN+rVV10, in Cartesian Å, and without its 48 deepest atoms.", "cell": [[11.281, 0.0, 0.0], [0.0, 11.281, 0.0], [0.0, 0.0, 27.0]], "added": ["S 10.67 7.51 11.65", "S 5.03 7.51 11.65", "S 7.84 9.39 11.65", "S 2.20 9.39 11.65", "S 0.62 3.75 11.65", "S 6.26 3.75 11.65", "S 9.08 1.87 11.65", "S 3.44 1.87 11.65"], "others": ["Al 9.80 9.31 10.38", "Al 4.16 9.31 10.38", "Al 9.94 3.67 10.38", "Al 4.30 3.67 10.37", "Al 1.34 7.58 10.37", "Al 6.98 7.58 10.37", "Al 7.12 1.94 10.37", "Al 1.48 1.94 10.37", "Al 3.86 6.39 10.07", "Al 9.50 6.39 10.07", "Al 10.24 0.75 10.07", "Al 4.60 0.75 10.07", "Al 7.41 4.86 10.06", "Al 1.77 4.86 10.06", "Al 6.69 10.50 10.06", "Al 1.05 10.50 10.06", "Al 8.59 8.41 8.07", "Al 2.95 8.41 8.07", "Al 11.15 2.77 8.07", "Al 5.51 2.77 8.07", "Al 8.33 2.86 8.07", "Al 2.69 2.86 8.07", "Al 5.77 8.50 8.07", "Al 0.13 8.50 8.07", "Al 5.64 5.64 8.06", "Al 11.28 5.64 8.06", "Al 8.46 11.28 8.06", "Al 2.82 11.28 8.06", "Al 8.46 5.64 7.73", "Al 2.82 5.64 7.73", "Al 5.64 11.28 7.73", "Al 0.00 11.28 7.73"]}, "run_times": ["r²SCAN+rVV10 relaxation of the starting surface in our DFT code, with other functionals' single points (80 atoms): 483 s on 16 vCPUs (AMD EPYC).", "r²SCAN+rVV10 relaxations of a gas in our DFT code, with other functionals' single points, 5 runs (1 to 3 atoms): 29 to 1,029 s each on 8 vCPUs (AMD EPYC).", "relaxations with the treatment undone, on the learned potential PET-MAD-S (1.6): 27 s on 32 vCPUs (AMD EPYC 9755).", "r²SCAN+rVV10 relaxations of the surfaces that products leave behind, in our DFT code, with other functionals' single points, 2 runs (79 to 87 atoms): 446 to 521 s each on 32 vCPUs (AMD EPYC 9755, Intel Xeon).", "basin hopping on the learned potentials PET-MAD-XS and PET-MAD-S (1.6), 2 runs (88 atoms): 1,011 to 1,227 s each on 16 vCPUs (AMD EPYC, Intel Xeon).", "random changes to structures, with no calculation: 8 s on 4 vCPUs (AMD EPYC).", "relaxations with a learned potential, and not DFT, 3 runs (88 atoms): 1 to 11 s each on one shared H100.", "r²SCAN+rVV10 relaxations of a coverage's candidates in our DFT code, with other functionals' single points (88 atoms): 657 s on 32 vCPUs (AMD EPYC)."]}